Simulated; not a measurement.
{"reaction": "NiCl2(CO) → NiCl2 + CO", "what": "Loss of CO from carbonyldichloronickel as a neutral molecule, in the gas", "ligands": {"CO": "carbonyl"}, "about": "Each species is calculated as one uncharged molecule in vacuum, in its lowest form found, whatever its form in a real solid, liquid or vapour. Molecules are chosen to fill series, and some have never been made.", "series": ["Loss of CO from MCl2(CO) as a neutral molecule, in the gas", "Loss of L from NiCl2L as a neutral molecule, in the gas"], "method": {"program": "The DFT code, in Gaussian basis sets, with all electrons and scalar relativity (X2C).", "structures": "Shapes, conformers and spins were searched with the learned potential OrbMol-v2. The lowest few of each spin were then relaxed in PBE0-D3(BJ), which also gave the harmonic vibrations. That used x2c-TZVPPall on C and H, and the energies' basis on other atoms.", "energies": "Single points on those structures, each with a search for lower electronic states, in x2c-TZVPPall (quadruple zeta from K on) with added diffuse functions, and with no counterpoise correction. Open shells are unrestricted, and so is a singlet where that lowers it. Each species has the spin that is lowest in ωB97M-V, which is the main method. ωB97M(2) is a double hybrid. Its second-order term can fail badly for a partly filled d shell, above all in the first row.", "CCSD(T)": "On restricted Hartree–Fock orbitals, in x2c-TZVPPall, plus MP2's change on going to x2c-QZVPPall with added diffuse functions. Hf to Hg instead have cc-pwCVTZ-PP and cc-pwCVQZ-PP, with core potentials. The valence is correlated, with any shells just under it, and the rest is frozen. It isn't extrapolated to a complete basis. Where CCSD(T)'s reference wasn't Hartree–Fock's lowest determinant, both runs of MP2 kept that reference, by maximum overlap. ", "thermal_terms": "An ideal gas at 1 bar, of rigid rotors with PBE0-D3(BJ)'s unscaled harmonic vibrations. The entropy of modes under about 100 cm⁻¹ is damped by Grimme's formula. Only one conformer counts, so entropies and free energies of floppy molecules are rough. All the methods share these terms, and the spin–orbit shift.", "charges_and_bond_orders": "Intrinsic charges and spin populations come from the DFT code's own form of intrinsic atomic orbitals, and bond orders are Wiberg–Mayer indices in similar orbitals.", "spin_orbit_coupling": "Only degenerate radicals' first-order lowering is counted, from their PBE0 orbitals, or for a free atom from the DFT code's built-in PBE atom."}, "check_against_measurements": "On 25 measured binding enthalpies of neutral ligands (mostly CO on transition metals, and amines and ethers on group 13), ωB97M-V is off by a mean of 13 kJ/mol (12%), and misses the marks that were set beforehand. Its changes between like molecules are 52% off, and 23 of the 27 clear ones have the right sign. The other methods' mean errors are PBE0-D3(BJ) 14% (a miss), r²SCAN-D4 17% (a miss), ωB97M(2) 27% (a miss), CCSD(T) 9.9% on 18. CCSD(T)'s leaves out 2 cases with a free Cu atom or opposed spins, withheld by a rule made after this check showed that such values can be far off.", "check_of_the_search": "Of 139 random reactions that were searched again, with 2.5 times the effort and other random starts, 0 of 263 species and 2 of 32 saddles came out over 4 kJ/mol lower. The largest fall in a barrier was 41 kJ/mol (13%). The reaction enthalpies moved by a mean of 0.1 kJ/mol (0.04%). That leaves out 1 whose repeat hadn't ended.", "doubts": ["Some of these results are doubtful; see the notes after them."], "products_less_reactants": {"enthalpy_at_298_K_kJ_per_mol": {"ωB97M-V": 46.1, "PBE0-D3(BJ)": 59.3, "r²SCAN-D4": 74.9, "ωB97M(2)": 62.1, "CCSD(T)": 51.4}, "agreement": "The 5 values agree on its sign. They span 29 kJ/mol, or 62% of ωB97M-V's.", "its_parts_kJ_per_mol": {"ωB97M-V electronic energy": 49.9, "spin–orbit shift": -0.2, "PBE0-D3(BJ) zero-point energy": -5.4, "heating to 298 K": 1.9}, "PBE0-D3(BJ)_entropy_at_298_K_J_per_mol_K": 117, "ωB97M-V_Gibbs_energy_at_1_bar_kJ_per_mol": {"298 K": 11, "500 K": -13, "700 K": -37}, "D3(BJ)_dispersion's_part_of_PBE0's_value_kJ_per_mol": 5.9}, "the_broken_bond_in_PBE0-D3(BJ)": {"ligand": "CO", "distances_Å": {"Ni–C": 1.959}, "bond_order": 0.42, "relaxed_force_constant_N_per_m": 98, "ligand's_intrinsic_charge_e": 0.05, "ligand's_Bader_charge_e": 0.07, "electronic_energy_to_part_the_unrelaxed_fragments_kJ_per_mol": 75, "their_relaxation_afterwards_kJ_per_mol": {"the rest": -12, "the ligand": 0}}, "ceilings_on_the_rate": {"method": "A rough ceiling, as no path was searched: the equilibrium constant, times the rate at which the two products would rejoin if every collision of hard spheres 5 Å across did so, and at most kT/h. A barrier to rejoining, a change of spin or the need to line up makes the real rate lower, perhaps by powers of ten. It's the forward rate alone, in the high-pressure limit, so a small molecule at a reactor's pressure can be far slower, and a surface far faster. The rates aren't checked against measurements, and an error of 10 kJ/mol changes one 8-fold at 300 °C. The methods share their entropies, whose error can be tenfold too, and isn't in the spread.", "200 °C": {"log10_of_the_rate_per_s": {"ωB97M-V": 11.0, "PBE0-D3(BJ)": 9.5, "r²SCAN-D4": 7.8, "ωB97M(2)": 9.2, "CCSD(T)": 10.4}, "spread_across_methods_in_powers_of_ten": 3.2, "in_ωB97M-V": {"set_by": "the products' parting", "ΔH_kJ_per_mol": 45, "log10_of_the_prefactor_of_exp(−ΔH/RT)_per_s": 15.9}}, "300 °C": {"log10_of_the_rate_per_s": {"ωB97M-V": 11.8, "PBE0-D3(BJ)": 10.6, "r²SCAN-D4": 9.2, "ωB97M(2)": 10.4, "CCSD(T)": 11.4}, "spread_across_methods_in_powers_of_ten": 2.6, "in_ωB97M-V": {"set_by": "the products' parting", "ΔH_kJ_per_mol": 44, "log10_of_the_prefactor_of_exp(−ΔH/RT)_per_s": 15.9}}, "400 °C": {"log10_of_the_rate_per_s": {"ωB97M-V": 12.4, "PBE0-D3(BJ)": 11.4, "r²SCAN-D4": 10.2, "ωB97M(2)": 11.2, "CCSD(T)": 12.0}, "spread_across_methods_in_powers_of_ten": 2.2, "in_ωB97M-V": {"set_by": "the products' parting", "ΔH_kJ_per_mol": 44, "log10_of_the_prefactor_of_exp(−ΔH/RT)_per_s": 15.8}}}, "species": [{"species": "NiCl2(CO)", "name": "carbonyldichloronickel", "formula": "CCl2NiO", "spin": "triplet", "⟨S²⟩_in_ωB97M-V": 2.009, "spins_tried": ["singlet", "triplet"], "electronic_energies_of_other_low_spins_over_this_one_kJ_per_mol": {"broken-symmetry singlet (a mixture of spins, with ⟨S²⟩ = 0.57 in ωB97M-V)": {"ωB97M-V": 38.3, "PBE0-D3(BJ)": 28.7, "r²SCAN-D4": 12.9, "ωB97M(2)": -5.7}}, "starts_relaxed": {"by the learned potential": 66, "by DFT, until clearly higher": 10}, "in_PBE0-D3(BJ)": {"bonds_to_the_centre": [{"ligand": "Cl", "count": 2, "distances_Å": {"Ni–Cl": 2.106}, "bond_order": 0.6, "relaxed_force_constant_N_per_m": 217, "ligand's_intrinsic_charge_e": -0.59}, {"ligand": "CO", "count": 1, "distances_Å": {"Ni–C": 1.959}, "bond_order": 0.42, "relaxed_force_constant_N_per_m": 98, "ligand's_intrinsic_charge_e": 0.05}], "angles_degrees": {"C–Ni–Cl": [103], "Cl–Ni–Cl": [155]}, "centre's_charge_e": {"intrinsic": 1.14, "Bader": 1.07}, "centre's_intrinsic_spin_population": 1.61, "dipole_moment_D": 2.86, "highest_filled_level_eV": -8.33, "orbital_gap_eV": 4.07, "zero_point_energy_kJ_per_mol": 25.1, "entropy_at_298_K_J_per_mol_K": 365, "strongest_harmonic_infrared_bands_[cm⁻¹,km/mol]": [[106, 9], [292, 5], [356, 3], [469, 120], [2281, 262]], "atoms_Å": "Ni 0.000 0.000 0.000; Cl 0.749 -1.677 -1.031; Cl -0.388 2.053 0.266; C -0.765 -0.796 1.618; O -1.201 -1.250 2.541"}}, {"species": "NiCl2", "name": "nickel dichloride", "formula": "Cl2Ni", "spin": "triplet", "⟨S²⟩_in_ωB97M-V": 2.007, "spins_tried": ["singlet", "triplet"], "electronic_energies_of_other_low_spins_over_this_one_kJ_per_mol": {"broken-symmetry singlet (a mixture of spins, with ⟨S²⟩ = 1.00 in ωB97M-V)": {"ωB97M-V": 66.2, "PBE0-D3(BJ)": 56.2, "r²SCAN-D4": 55.9, "ωB97M(2)": 49.9}}, "starts_relaxed": {"by the learned potential": 14, "by DFT, until clearly higher": 7}, "in_PBE0-D3(BJ)": {"bonds_to_the_centre": [{"ligand": "Cl", "count": 2, "distances_Å": {"Ni–Cl": 2.054}, "bond_order": 0.73, "relaxed_force_constant_N_per_m": 266, "ligand's_intrinsic_charge_e": -0.55}], "angles_degrees": {"Cl–Ni–Cl": [180]}, "centre's_charge_e": {"intrinsic": 1.11, "Bader": 1.05}, "centre's_intrinsic_spin_population": 1.67, "dipole_moment_D": 0.0, "highest_filled_level_eV": -9.29, "orbital_gap_eV": 4.77, "zero_point_energy_kJ_per_mol": 6.3, "entropy_at_298_K_J_per_mol_K": 284, "strongest_harmonic_infrared_bands_[cm⁻¹,km/mol]": [[526, 133]], "atoms_Å": "Ni 0.000 0.000 0.000; Cl -1.714 0.454 1.037; Cl 1.713 -0.454 -1.037"}}, {"species": "CO", "name": "carbon monoxide", "formula": "CO", "smiles": "[C-]#[O+]", "spin": "singlet"}], "notes_on_the_results": {"doubts": ["The methods disagree on the spin of NiCl2(CO): the broken-symmetry singlet (a mixture of spins, with ⟨S²⟩ = 0.57 in ωB97M-V) is lower in ωB97M(2). Every value is for the triplet.", "The DFT code warned of NiCl2 in CCSD(T) (reference not lowest), so that method's value is less sure."]}, "run_times": ["search over shapes, conformers and spins, with the learned potential OrbMol-v2, 3 runs (2 to 5 atoms): 11 to 37 s each on 4 vCPUs (AMD EPYC, Intel Xeon).", "PBE0-D3(BJ) relaxations and vibrations, in the DFT code, 3 runs (2 to 5 atoms): 6 to 1,691 s each on 4 vCPUs (AMD EPYC).", "single points in four functionals, with PBE0's charges and bond orders, in the DFT code, 5 runs (2 to 5 atoms): 9 to 162 s each on 4 vCPUs (AMD EPYC).", "CCSD(T) in a triple-zeta basis, and MP2 in a quadruple-zeta one, in the DFT code (5 atoms): 391 s on 8 vCPUs (AMD EPYC).", "CCSD(T) in a triple-zeta basis, and MP2 in a quadruple-zeta one, in the DFT code, 3 runs (2 to 3 atoms): 3 to 153 s each on 4 vCPUs (AMD EPYC, Intel Xeon).", "PBE0-D3(BJ) single points of the two unrelaxed fragments, in the DFT code (3 atoms): 20 s on 4 vCPUs (AMD EPYC)."]}